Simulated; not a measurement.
{"formula": "SnGe7", "space_group": "P-43m", "property": "electron–phonon coupling and superconductivity", "method": {"name": "An attempt at harmonic phonons and their coupling to the electrons by linear response in PBEsol, with spin–orbit coupling, and then at the isotropic Eliashberg equations, with an assumed μ* of 0.13, the conventional value (arXiv:cond-mat/9604124), which we take at the phonons' root mean square energy", "program": "dft"}, "notes": ["The second relaxation has no spin–orbit coupling.", "It's in PBEsol since the DFT code's linear response in r²SCAN doesn't take spin–orbit coupling.", "The remaining notes are on the crystal's structure and ground state.", "r²SCAN puts grey tin, the reference for Sn, about 0.1 eV per atom too far below white tin, the metal (against the real difference in Mehl et al., arXiv:2010.07168). So a metal's formation energy can be about 0.1 eV too high for each Sn atom, as our fit to measured intermetallics also finds, with a wide scatter. That changes its energy above the hull only where elemental Sn is a competing phase."], "caution": "Some of these results are doubtful; see the notes after them.", "values": {"electron_phonon_coupling_lambda": null, "superconducting_temperature_K": null}, "structure": {"cell": {"a": 5.795}, "sites": [["Sn", "1a", 0, 0, 0], ["Ge", "3c", 0, 0.5, 0.5], ["Ge", "4e", 0.2584, 0.2584, 0.2584]], "relaxed_in": "r²SCAN", "starting_structure": "an ordered model of a disordered alloy, made by putting other elements into a structure from the Materials Project or the Crystallography Open Database and relaxing it with the learned potential PET-OMat"}, "ground_state": {"method": "r²SCAN", "program": "dft", "energy_above_hull_meV_per_atom": 35, "magnetic_order": "none"}, "notes_on_the_results": {"notes": ["No value is given. It is a semimetal or a poor metal, with a plasma energy of 1.0 eV in PBEsol, whose few carriers depend too much on the functional and the mesh.", "The run's numbers follow all the same. They may be far off.", "The DFT code relaxed the crystal again in PBEsol, where its volume is 0.2% smaller. Linear response gave its harmonic phonons and their coupling to the electrons, with spin–orbit coupling, on a mesh that stands for a supercell 12 Å wide. The electrons' smearing of 0.4 eV, with which the phonons were calculated, can hide a weak charge-density wave.", "Coupling: λ = 0.03, with 0.04 states per eV per atom at PBEsol's Fermi level. The phonons that couple have a logarithmic mean of 13.2 meV and a root mean square of 23.1 meV, so λ⟨ω²⟩ = 17 meV². That product goes inversely as the mass of the atoms that move, so it weighs light atoms most, and compares the strength of scattering only between crystals of like masses. The highest phonon is 33.4 meV.", "Phonons under 22.3 meV give half of λ. By wavevector, the 4% of the zone that couples most strongly gives half. The three lowest of the 24 branches give 31%. By the atoms that move, Sn gives 0.00 and Ge gives 0.03.", "Transition: the isotropic Eliashberg equations give none down to 0.1 K with an assumed repulsion of μ* = 0.13, or even 0.10.", "The coupling makes the electrons 1 + λ = 1.03 times as heavy, and with that their heat capacity over the temperature is γ = 0.73 mJ/(mol K²) per formula unit. The bands alone give a plasma energy of E = 1.0 eV and a Fermi speed of v = 0.48 × 10⁶ m/s, in the mean over directions. With no isotropic transition, no gap, penetration depth or coherence length is given.", "With an eighth of the points on the mesh for the Fermi surface, λ comes out 101% higher. The density of states on the mesh for the Fermi surface is 5% below the converged one, so λ is probably about as much too low. The phonons' own mesh wasn't refined.", "The remaining notes are on the crystal's structure and ground state.", "The ground state's bands, in r²SCAN, touch or overlap only slightly, and that functional can close a real gap."], "on_the_method": {"known_error": "In our tests on 11 heavy superconductors it gave 0.4 to 3.4 times the measured transition temperatures, and typically 0.8 times. Those runs had passed the checks that this one failed."}}, "run_times": {"this_property": ["PBEsol single point, 2 runs (8 atoms): 5 s (54 k-points) and 11 s (500 k-points) on 4 vCPUs (AMD EPYC).", "PBEsol relaxation (8 atoms, 256 k-points, 4 steps): 11 s on 4 vCPUs (AMD EPYC).", "PBEsol+SOC DFPT electron–phonon coupling with its ground state, Boltzmann resistivity and Eliashberg equations (8 atoms, 6×6×6 k-mesh, 2×2×2 q-mesh, 18×18×18 fine k- and q-mesh): 51 min on 60 vCPUs (Intel Xeon).", "Together these used 51 vCPU-hours."]}}